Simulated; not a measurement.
{"formula": "Li3Nb4O12", "space_group": "P1", "property": "infrared spectrum", "method": {"name": "r²SCAN, from the harmonic vibrations at Γ and the Born charges, with those charges from Berry phases, and with the electronic permittivity in HSE06", "program": "dft", "known_error": "In our tests of r²SCAN on 200 measured infrared and Raman lines of 41 crystals, half of the frequencies were within 1.6% and nine in ten within 7%, soft ones worst, but no intensity was compared with a measurement; none of those tests was on a magnet."}, "notes": ["In our tests HSE06's electronic permittivity was 5% below the measured one in MnO, and 7 to 25% below PBEsol+U's in four oxides.", "By symmetry, the optical modes are 54A, seen in both Raman and infrared spectra.", "Only a few kinds of bond are examined in naming a mode's motion, so it may also stretch others.", "The lines are at their harmonic, transverse frequencies. Stability away from Γ wasn't calculated. Intensities are areas, averaged over directions and for a mole of the formula as it's written. A relative one has the largest as 100. Only the main shares of the kinetic energy are given.", "The remaining notes are on the crystal's structure and ground state.", "Where the moments lie on non-metals, the gap in r²SCAN can be far narrower than a hybrid functional's.", "r²SCAN can choose the wrong magnetic order, or give one to a crystal that really has none."], "caution": "The crystal's structure or ground state is in some doubt; see the notes after the results.", "structure": {"cell": {"a": 5.143, "b": 5.173, "c": 9.713, "alpha": 75.17, "beta": 75.68, "gamma": 60.61}, "sites": [["Li", "1a", 0, 0, 0], ["Li", "1a", 0.2585, 0.2605, 0.241], ["Li", "1a", 0.7341, 0.7716, 0.742], ["Nb", "1a", 0.0667, 0.1507, 0.6737], ["Nb", "1a", 0.34, 0.3749, 0.9183], ["Nb", "1a", 0.6149, 0.6181, 0.1674], ["Nb", "1a", 0.8779, 0.8717, 0.404], ["O", "1a", 0.0701, 0.4904, 0.5645], ["O", "1a", 0.0905, 0.7402, 0.8201], ["O", "1a", 0.2408, 0.8651, 0.3079], ["O", "1a", 0.3357, 0.1062, 0.8184], ["O", "1a", 0.3515, 0.5953, 0.0679], ["O", "1a", 0.4883, 0.8896, 0.5726], ["O", "1a", 0.6011, 0.9837, 0.0634], ["O", "1a", 0.6084, 0.2311, 0.3081], ["O", "1a", 0.7255, 0.3588, 0.8178], ["O", "1a", 0.8617, 0.6032, 0.3104], ["O", "1a", 0.8645, 0.0647, 0.5706], ["O", "1a", 0.9879, 0.3522, 0.066]], "relaxed_in": "r²SCAN", "starting_structure": "a calculated one from the Alexandria database"}, "values": {"infrared_active_lines": 54, "strongest_line_cm-1": 552, "its_intensity_km_per_mol": 4812, "total_intensity_km_per_mol": 31615, "highest_polar_longitudinal_frequency_cm-1": 918, "lines": [{"frequency_cm-1": 111, "symmetry": "A", "relative_intensity": 8, "raman_active": true, "kinetic_energy": "Nb 55%, O 41%"}, {"frequency_cm-1": 124, "symmetry": "A", "relative_intensity": 3, "raman_active": true, "kinetic_energy": "Nb 57%, O 39%"}, {"frequency_cm-1": 131, "symmetry": "A", "relative_intensity": 19, "raman_active": true, "kinetic_energy": "O 60%, Nb 35%"}, {"frequency_cm-1": 144, "symmetry": "A", "relative_intensity": 21, "raman_active": true, "kinetic_energy": "O 51%, Nb 45%"}, {"frequency_cm-1": 146, "symmetry": "A", "relative_intensity": 12, "raman_active": true, "kinetic_energy": "Nb 50%, O 47%"}, {"frequency_cm-1": 153, "symmetry": "A", "relative_intensity": 8, "raman_active": true, "kinetic_energy": "O 65%, Nb 30%"}, {"frequency_cm-1": 173, "symmetry": "A", "relative_intensity": 5, "raman_active": true, "kinetic_energy": "Nb 53%, O 35%"}, {"frequency_cm-1": 184, "symmetry": "A", "relative_intensity": 4, "raman_active": true, "kinetic_energy": "Nb 51%, Li 30%, O 19%"}, {"frequency_cm-1": 195, "symmetry": "A", "relative_intensity": 29, "raman_active": true, "kinetic_energy": "O 55%, Nb 37%"}, {"frequency_cm-1": 201, "symmetry": "A", "relative_intensity": 14, "raman_active": true, "kinetic_energy": "O 52%, Nb 38%"}, {"frequency_cm-1": 219, "symmetry": "A", "relative_intensity": 26, "raman_active": true, "kinetic_energy": "O 57%, Nb 29%"}, {"frequency_cm-1": 221, "symmetry": "A", "relative_intensity": 9, "raman_active": true, "kinetic_energy": "O 63%, Nb 27%"}, {"frequency_cm-1": 222, "symmetry": "A", "relative_intensity": 3, "raman_active": true, "kinetic_energy": "O 72%, Nb 19%"}, {"frequency_cm-1": 232, "symmetry": "A", "relative_intensity": 12, "raman_active": true, "kinetic_energy": "O 67%, Nb 23%"}, {"frequency_cm-1": 244, "symmetry": "A", "relative_intensity": 12, "raman_active": true, "kinetic_energy": "O 67%, Nb 23%"}, {"frequency_cm-1": 250, "symmetry": "A", "relative_intensity": 18, "raman_active": true, "kinetic_energy": "O 62%, Nb 22%, Li 16%"}, {"frequency_cm-1": 257, "symmetry": "A", "relative_intensity": 7, "raman_active": true, "kinetic_energy": "O 50%, Li 29%, Nb 20%"}, {"frequency_cm-1": 260, "symmetry": "A", "relative_intensity": 3, "raman_active": true, "kinetic_energy": "O 57%, Li 26%, Nb 17%"}, {"frequency_cm-1": 267, "symmetry": "A", "relative_intensity": 25, "raman_active": true, "kinetic_energy": "O 65%, Nb 20%"}, {"frequency_cm-1": 272, "symmetry": "A", "relative_intensity": 4, "raman_active": true, "kinetic_energy": "Li 45%, O 45%"}, {"frequency_cm-1": 282, "symmetry": "A", "relative_intensity": 5, "raman_active": true, "kinetic_energy": "O 69%, Li 16%, Nb 16%"}, {"frequency_cm-1": 297, "symmetry": "A", "relative_intensity": 3, "raman_active": true, "kinetic_energy": "O 60%, Li 21%, Nb 20%"}, {"frequency_cm-1": 303, "symmetry": "A", "relative_intensity": 25, "raman_active": true, "kinetic_energy": "O 59%, Nb 29%"}, {"frequency_cm-1": 317, "symmetry": "A", "relative_intensity": 2, "raman_active": true, "kinetic_energy": "O 84%"}, {"frequency_cm-1": 325, "symmetry": "A", "relative_intensity": 3, "raman_active": true, "kinetic_energy": "O 44%, Li 39%, Nb 16%"}, {"frequency_cm-1": 340, "symmetry": "A", "relative_intensity": 7, "raman_active": true, "kinetic_energy": "O 78%"}, {"frequency_cm-1": 344, "symmetry": "A", "relative_intensity": 2, "raman_active": true, "kinetic_energy": "Li 60%, O 30%"}, {"frequency_cm-1": 349, "symmetry": "A", "relative_intensity": 4, "raman_active": true, "kinetic_energy": "Li 75%, O 19%"}, {"frequency_cm-1": 352, "symmetry": "A", "relative_intensity": 13, "raman_active": true, "kinetic_energy": "O 53%, Li 36%"}, {"frequency_cm-1": 355, "symmetry": "A", "relative_intensity": 6, "raman_active": true, "kinetic_energy": "O 74%, Li 17%"}, {"frequency_cm-1": 366, "symmetry": "A", "relative_intensity": 0, "raman_active": true, "kinetic_energy": "O 60%, Li 29%"}, {"frequency_cm-1": 370, "symmetry": "A", "relative_intensity": 4, "raman_active": true, "kinetic_energy": "O 54%, Li 31%, Nb 15%"}, {"frequency_cm-1": 376, "symmetry": "A", "relative_intensity": 8, "raman_active": true, "kinetic_energy": "Li 69%, O 25%"}, {"frequency_cm-1": 378, "symmetry": "A", "relative_intensity": 3, "raman_active": true, "kinetic_energy": "Li 66%, O 31%"}, {"frequency_cm-1": 395, "symmetry": "A", "relative_intensity": 5, "raman_active": true, "kinetic_energy": "O 72%, Nb 17%"}, {"frequency_cm-1": 403, "symmetry": "A", "relative_intensity": 2, "raman_active": true, "kinetic_energy": "O 69%, Li 17%"}, {"frequency_cm-1": 410, "symmetry": "A", "relative_intensity": 5, "raman_active": true, "kinetic_energy": "Li 58%, O 38%"}, {"frequency_cm-1": 418, "symmetry": "A", "relative_intensity": 0, "raman_active": true, "kinetic_energy": "O 88%"}, {"frequency_cm-1": 434, "symmetry": "A", "relative_intensity": 6, "raman_active": true, "kinetic_energy": "O 92%"}, {"frequency_cm-1": 436, "symmetry": "A", "relative_intensity": 2, "raman_active": true, "kinetic_energy": "O 88%"}, {"frequency_cm-1": 446, "symmetry": "A", "relative_intensity": 0, "raman_active": true, "kinetic_energy": "O 68%, Nb 21%"}, {"frequency_cm-1": 461, "symmetry": "A", "relative_intensity": 0, "raman_active": true, "kinetic_energy": "O 73%, Nb 17%"}, {"frequency_cm-1": 488, "symmetry": "A", "relative_intensity": 14, "raman_active": true, "kinetic_energy": "O 95%", "motion": "stretches Nb–O"}, {"frequency_cm-1": 552, "symmetry": "A", "relative_intensity": 100, "raman_active": true, "kinetic_energy": "O 97%", "motion": "stretches Nb–O"}, {"frequency_cm-1": 561, "symmetry": "A", "relative_intensity": 49, "raman_active": true, "kinetic_energy": "O 94%", "motion": "stretches Nb–O"}, {"frequency_cm-1": 589, "symmetry": "A", "relative_intensity": 6, "raman_active": true, "kinetic_energy": "O 92%", "motion": "stretches Nb–O"}, {"frequency_cm-1": 604, "symmetry": "A", "relative_intensity": 47, "raman_active": true, "kinetic_energy": "O 93%", "motion": "stretches Nb–O"}, {"frequency_cm-1": 625, "symmetry": "A", "relative_intensity": 18, "raman_active": true, "kinetic_energy": "O 89%", "motion": "stretches Nb–O"}, {"frequency_cm-1": 642, "symmetry": "A", "relative_intensity": 22, "raman_active": true, "kinetic_energy": "O 89%", "motion": "stretches Nb–O"}, {"frequency_cm-1": 655, "symmetry": "A", "relative_intensity": 29, "raman_active": true, "kinetic_energy": "O 89%", "motion": "stretches Nb–O"}, {"frequency_cm-1": 678, "symmetry": "A", "relative_intensity": 22, "raman_active": true, "kinetic_energy": "O 85%", "motion": "stretches Nb–O"}, {"frequency_cm-1": 871, "symmetry": "A", "relative_intensity": 0, "raman_active": true, "kinetic_energy": "O 93%", "motion": "stretches Nb–O"}, {"frequency_cm-1": 877, "symmetry": "A", "relative_intensity": 0, "raman_active": true, "kinetic_energy": "O 93%", "motion": "stretches Nb–O"}, {"frequency_cm-1": 909, "symmetry": "A", "relative_intensity": 1, "raman_active": true, "kinetic_energy": "O 97%", "motion": "stretches Nb–O"}]}, "ground_state": {"method": "r²SCAN", "program": "dft", "energy_above_hull_meV_per_atom": 87, "magnetic_order": "antiferromagnetic", "kind_of_order_is_decided_in_this_method": false}, "notes_on_the_results": {"notes": ["The Born charges, as means over directions and each element's atoms, are 1.13 for Li, 7.07 for Nb and −2.64 for O. A line's dipole needn't follow from the mean Born charges, since their principal values run from 5.49 to 8.02 for Nb and from −6.12 to −0.23 for O.", "The remaining notes are on the crystal's structure and ground state.", "The crystal's relaxation began in space group R3 with 19 atoms in the primitive cell, and didn't keep that symmetry.", "Against the structure on which the magnetic orders were first compared, the lowest one's relaxation strains the crystal by up to 1.3% and shifts atoms by up to 0.19 Å."]}, "run_times": {"this_property": ["r²SCAN finite-difference Γ-point phonons with their ground state (38 atoms, 60 k-points, spin-polarised): 1.7 h on 16 vCPUs (AMD EPYC).", "r²SCAN single point with Berry-phase polarisation, 115 runs (38 atoms, 112 k-points, spin-polarised): 63 s to 4.4 min each on 16 vCPUs, summing to 3.3 h.", "HSE06 single point (38 atoms, 24 k-points, spin-polarised): 3.0 min on 16 vCPUs (AMD EPYC).", "HSE06 DFPT permittivity and Born charges with their ground state (38 atoms, 24 k-points, further k-points of its own for the field's response, spin-polarised): 14 min on 32 vCPUs (AMD EPYC).", "Together these used 88 vCPU-hours."]}}